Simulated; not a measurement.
{"formula": "CuAlW2O8", "space_group": "P2/c", "property": "orbital make-up of the electronic states", "method": {"name": "r²SCAN, with Löwdin's projections of the states", "program": "our DFT code", "known_error": "In our tests on 61 crystals, our DFT code and VASP agreed within 0.05 eV on a centre and 1 point on a share nine times in ten, but another choice of orbitals often changes a share by 10 to 60% of itself, and typically moves a centre by 0.1 eV, or by 0.3 for an early metal's d and 0.7 for a metal's p."}, "notes": ["Our DFT code projects the states on free atoms' orbitals, made orthogonal by Löwdin's method, and our own script averages over energy, so counts and shares are approximate.", "A shell's centre is the mean energy of the middle 80% of its filled states, over all its element's atoms, and its marks are the means around their 10% and 90% points. Its count includes its share of the bonds, so a formally empty shell has one too.", "What a shell has below the lowest energy that is counted, as in the 2s bands of N, O and F, is left out, so its count can be short.", "Energies are from the valence-band top, and states are counted down to −12 eV. A shell may have gaps between its marks, so its centre is a mean and needn't be a level. Weight in a distant band can pull a mark far out, and the centre too.", "The shares of the highest filled and the lowest empty state are means over any states that are degenerate with them. Those within 0.3 eV can differ, since a flatter band nearby can outweigh that state.", "The rest of the states lies in shells that aren't named, such as most elements' outer s, or in no orbital, as between the atoms. Most metals' empty p shells aren't projected on, so their neighbours' counts and shares take in part of that weight.", "These states are calculated without spin–orbit coupling, which would split W 5d.", "The remaining notes are on the crystal's structure and ground state.", "r²SCAN binds monovalent Cu in oxides too weakly against divalent Cu and the metal, by about 0.1 eV for each Cu atom in our test against measurement. So it makes Cu₂O unstable against CuO and Cu, though the real one is stable.", "r²SCAN puts Cu's and Ag's filled d levels too high, so such a compound's gap is typically 0.8 to 1.5 eV too narrow, and can close."], "structure": {"cell": {"a": 4.919, "b": 5.613, "c": 10.245, "beta": 118.39}, "sites": [["Cu", "2e", 0, 0.1536, 0.25], ["Al", "2f", 0.5, 0.8307, 0.25], ["W", "4g", 0.2629, 0.3211, 0.006], ["O", "4g", 0.1929, 0.3865, 0.6111], ["O", "4g", 0.2469, 0.0948, 0.1272], ["O", "4g", 0.2894, 0.1475, 0.8626], ["O", "4g", 0.3213, 0.3861, 0.3845]], "relaxed_in": "r²SCAN", "starting_structure": "a calculated one from the Materials Project"}, "values": {"filled_shells": {"Cu 3d": {"electrons_per_atom": 9.6, "centre_eV": -1.2, "lower_mark_eV": -3.6, "upper_mark_eV": -0.4}, "Al 3p": {"electrons_per_atom": 0.6, "centre_eV": -7.29, "lower_mark_eV": -8.7, "upper_mark_eV": -4.8}, "W 5d": {"electrons_per_atom": 3.1, "centre_eV": -6.81, "lower_mark_eV": -8.6, "upper_mark_eV": -2.8}, "O 2p": {"electrons_per_atom": 4.9, "centre_eV": -5.54, "lower_mark_eV": -8.2, "upper_mark_eV": -3.5}}, "shares_within_0.3_eV_of_the_valence_band_top_percent": {"Cu 3d": 71, "O 2p": 19, "W 5d": 6, "the rest": 3}, "shares_within_0.3_eV_of_the_conduction_band_bottom_percent": {"W 5d": 69, "O 2p": 21, "Cu 3d": 2, "Al 3p": 1, "the rest": 7}, "shares_of_the_highest_filled_state_percent": {"Cu 3d": 70, "O 2p": 23, "W 5d": 4, "the rest": 3}, "shares_of_the_lowest_empty_state_percent": {"W 5d": 71, "O 2p": 19, "Cu 3d": 2, "the rest": 8}}, "ground_state": {"method": "r²SCAN", "program": "our DFT code", "energy_above_hull_meV_per_atom": 37, "magnetic_order": "none"}, "run_times": {"this_property": ["Our DFT code, r²SCAN single point with density of states (24 atoms, 120 k-points, 660-point k-mesh for the density of states): 58 s on 16 vCPUs (AMD EPYC)."]}}